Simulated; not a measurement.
{"formula": "Ta3W", "space_group": "Immm", "property": "relaxed structure and formation energy", "method": {"name": "r²SCAN", "program": "dft", "known_error": "On alloys and other crystals with few anions or none in our tests, it missed measured formation enthalpies by 0.05 eV per atom and volumes by 1.5% on average. Its competing phases and elements may have used one too. Put on one zero, their energies agreed within 0.13 meV per atom in nine of ten, but about one magnetic run in fifty ended in another state."}, "notes": ["A learned potential took the relaxation's first steps, and DFT finished it. No distortion of lower symmetry was looked for, except any that an order of spins or orbitals brings, so the crystal may be unstable against one.", "The values with spin–orbit coupling rest on a further run, with no atom moved. All the others leave it out.", "The hull is built from a list of measured and predicted phases of these elements, in the same method. Most of those were relaxed by a learned potential and then loosely by DFT, which in a few left the potential's cell as it was.", "In our tests the cohesive energies of 22 transition metals missed by 0.4 eV per atom on average, and a compound carries its elements' errors in proportion.", "The states at the Fermi level are averaged over about 0.1 eV.", "A label such as Ta1 counts that element's sites, in the structure's order.", "The formation energy is relative to bcc Ta and bcc W."], "structure": {"cell": {"a": 3.258, "b": 4.622, "c": 9.263}, "sites": [["Ta", "2a", 0, 0, 0], ["Ta", "4j", 0.5, 0, 0.2593], ["W", "2c", 0.5, 0.5, 0]], "relaxed_in": "r²SCAN", "before_relaxation": {"source": "a calculated one from the Alexandria database", "space_group": "Immm", "cell": {"a": 3.269, "b": 4.646, "c": 9.301}, "sites": [["Ta", "2a", 0, 0, 0], ["Ta", "4j", 0.5, 0, 0.2585], ["W", "2c", 0.5, 0.5, 0]]}}, "values": {"formation_energy_eV_per_atom": -0.064, "energy_above_hull_meV_per_atom": 0, "cohesive_energy_eV_per_atom": 8.02, "band_gap_eV": 0.0, "states_at_fermi_level_per_eV_per_atom": 0.86, "unenhanced_sommerfeld_coefficient_mJ_per_K2_per_mol_of_atoms": 2.02, "density_g_per_cm3": 17.3, "volume_Å3_per_atom": 17.44, "magnetic_order": "none", "formation_energy_with_spin_orbit_eV_per_atom": -0.062, "band_gap_with_spin_orbit_eV": 0.0, "states_at_fermi_level_with_spin_orbit_per_eV_per_atom": 0.89, "dimensions_of_bonding": 3, "is_polar": false, "nearest_neighbours_Å": {"Ta–W": 2.76}, "neighbours": {"Ta1": "4 W at 2.83 Å and 10 Ta (4 at 2.90, 4 at 3.21 and 2 at 3.26 Å)", "Ta2": "4 W (2 at 2.76 and 2 at 3.33 Å) and 10 Ta at 2.83 to 3.26 Å", "W": "12 Ta (4 at 2.76, 4 at 2.83 and 4 at 3.33 Å) and 2 W at 3.26 Å"}, "lowest_mixture_of_other_formulas": [{"formula": "Ta4W", "space_group": "I4/m", "share_of_atoms": 0.625, "formation_energy_eV_per_atom": -0.052, "structure_is_from": "Alexandria"}, {"formula": "Ta2W", "space_group": "I4/mmm", "share_of_atoms": 0.375, "formation_energy_eV_per_atom": -0.079, "structure_is_from": "Alexandria"}], "energy_above_that_mixture_meV_per_atom": -2}, "notes_on_the_results": {"notes": ["Another structure of this formula, one from the Materials Project in space group Fm-3m, lies 24 meV per atom above the crystal.", "The relaxed crystal is itself among the listed phases, one from Alexandria.", "No lower state came from starting with parallel or opposed spins."]}, "run_times": {"relaxation_and_ground_state": ["The learned potential PET-MAD, first guess at the structure, which DFT may not use (4 atoms): 15 s on 4 vCPUs (Intel Xeon).", "r²SCAN single point, 10 runs: from 6 s (4 atoms, 480 k-points, light settings) to 17 s (8 atoms, 240 k-points, spin-polarised, light settings) on 4 vCPUs (AMD EPYC), summing to 1.8 min.", "r²SCAN relaxation (4 atoms, 540 k-points, 6 steps): 14 s on 4 vCPUs (AMD EPYC).", "r²SCAN relaxation (4 atoms, 3,000 k-points, 6 steps): 17 s on 16 vCPUs (AMD EPYC).", "r²SCAN single point with band energies (4 atoms, 648 k-points, bands at 438 k-points): 15 s on 4 vCPUs (AMD EPYC).", "r²SCAN single point with density of states (4 atoms, 2,000 k-points): 15 s on 4 vCPUs (AMD EPYC).", "r²SCAN+SOC single point with density of states (4 atoms, 2,000 k-points): 17 s on 16 vCPUs (AMD EPYC).", "Together these used 20 vCPU-minutes."]}}